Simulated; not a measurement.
{"formula": "BaCu2ZrSe4", "space_group": "I222", "property": "effective masses", "method": {"name": "r²SCAN+rVV10 without spin–orbit coupling or phonons, as the bare bands' conductivity masses, averaged over each edge's carriers at 300 K", "program": "The DFT code and BoltzTraP2 26.3.1", "known_error": "In our tests against HSE06 with spin–orbit coupling, r²SCAN's mean masses were 8% off for the electrons of 12 semiconductors and 13% off for the holes of nine, which were mostly too light."}, "notes": ["A carrier's mass is the harmonic mean over directions.", "The distance to the next band is the least at one k-point, among the states within 0.1 eV of the edge.", "Coordinates of k are in the reciprocal axes of the conventional cell.", "The remaining notes are on the crystal's structure and ground state.", "r²SCAN+rVV10 puts Cu's and Ag's filled d levels too high, so such a compound's gap is typically 0.6 to 1.1 eV too narrow, and can close."], "structure": {"cell": {"a": 6.406, "b": 7.742, "c": 8.536}, "sites": [["Ba", "2a", 0, 0, 0], ["Cu", "4j", 0, 0.5, 0.1436], ["Zr", "2c", 0, 0, 0.5], ["Se", "8k", 0.2242, 0.1869, 0.3208]], "relaxed_in": "r²SCAN+rVV10", "starting_structure": "a calculated one from the Alexandria database"}, "values": {"electron_mass_mₑ": 0.64, "electron_masses_by_direction_mₑ": {"along a": 0.48, "along c": 0.67, "along b": 0.88}, "electron_density_of_states_mass_mₑ": 0.97, "effective_density_of_conduction_states_at_300_K_per_cm3": 2.4e+19, "conduction_bottom_at": "near k = (0.67, 0, 0)", "distance_to_the_next_conduction_band_eV": 0.25, "hole_mass_mₑ": 0.58, "hole_masses_by_direction_mₑ": {"along c": 0.41, "along b": 0.46, "along a": 1.6}, "hole_density_of_states_mass_mₑ": 0.66, "effective_density_of_valence_states_at_300_K_per_cm3": 1.3e+19, "valence_top_at": "zone-boundary point k = (0, 0, 1)", "distance_to_the_next_valence_band_eV": 1.12}, "ground_state": {"method": "r²SCAN+rVV10", "program": "dft", "energy_above_hull_meV_per_atom": 136, "magnetic_order": "none"}, "notes_on_the_results": {"notes": ["The remaining notes are on the crystal's structure and ground state.", "The crystal lies 136 meV per atom above another structure of this formula, one from our own calculations in space group C2/m."]}, "run_times": {"this_property": ["r²SCAN+rVV10 single point with band energies, 2 runs (8 atoms, 45 k-points): 8 s (bands at 1 k-point) and 10 s (bands at 51 k-points) on 4 vCPUs (AMD EPYC).", "r²SCAN+rVV10 single point with band energies, 5 runs (8 atoms, 45 k-points): from 10 s (bands at 88 k-points) to 26 s (bands at 320 k-points) on 16 vCPUs (AMD EPYC), summing to 91 s.", "BoltzTraP2, band interpolation and Boltzmann transport (8 atoms, 3 bands, 622 irreducible k-points): 16 s on 4 vCPUs (AMD EPYC).", "Together these used 27 vCPU-minutes."]}}